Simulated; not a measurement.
{"formula": "C16H14F2N2O2", "space_group": "P-1", "property": "relaxed structure and formation energy", "method": {"name": "r²SCAN+rVV10", "program": "dft", "known_error": "On molecular and organic crystals with hydrogen in our tests, none with a Hubbard U, it put 14 formation energies 0.1 eV per atom below their measured enthalpies, and made volumes 5% too small, on average. Its competing phases and elements may have used any of our builds. Put on one zero, their energies agreed within 0.13 meV per atom in nine of ten, but about one magnetic run in fifty ended in another state."}, "notes": ["The hull is built from a list of measured and predicted phases of these elements, in the same method. Most of those were relaxed by a learned potential and then loosely by DFT, which in a few left the potential's cell as it was.", "The formation energy leaves out zero-point energy, which matters with so much hydrogen, and in our tests those of compounds rich in N–H bonds lay 0.06 to 0.19 eV per atom below their measured enthalpies.", "The cohesive energy is relative to free atoms, and not to free molecules.", "An organic compound can lie far above the hull and still keep, since its bonds change only over high barriers.", "The groups are judged by their atoms' distances, and leave out bonds to metals.", "A label such as C1 counts that element's sites, in the structure's order.", "The formation energy is relative to graphite, H₂ molecules, O₂ molecules, N₂ molecules and F₂ molecules.", "Our list of phases has no other structure of this formula, so none was compared.", "In a crystal of molecules, the gap in r²SCAN+rVV10 was typically 35 to 45% narrower than by G₀W₀ in our tests."], "values": {"formation_energy_eV_per_atom": -0.278, "energy_above_hull_meV_per_atom": 238, "cohesive_energy_eV_per_atom": 5.09, "band_gap_eV": 3.72, "gap_is_direct": false, "least_direct_gap_eV": 3.74, "density_g_per_cm3": 1.52, "volume_Å3_per_atom": 9.2, "magnetic_order": "none", "covalent_groups_of_non_metals_per_formula_unit": {"C16H14F2N2O2": 1}, "dimensions_of_bonding": 0, "is_polar": false, "nearest_neighbours_Å": {"H–N": 1.02, "C–H": 1.08, "C–O": 1.23, "C–F": 1.37, "C–C": 1.39}, "neighbours": {"C1": "3 H at 1.09 Å and 1 C at 1.50 Å", "C2 and C14": "2 C at 1.39 to 1.40 Å and 1 N at 1.41 to 1.42 Å", "C3, C5, C7, C8, C9, C11, C13, C15 and C16": "1 H at 1.08 to 1.09 Å and 2 C at 1.39 Å (C–C–C 120 to 121°)", "C4 and C10": "1 O at 1.23 Å, 1 N at 1.34 to 1.36 Å and 1 C at 1.50 to 1.55 Å", "C6": "3 C (1 at 1.39, 1 at 1.40 and 1 at 1.50 Å)", "C12": "2 F at 1.37 Å and 2 C at 1.50 and 1.55 Å", "H1, H2, H3, H4, H5, H6, H7, H8, H10, H11, H12 and H13": "1 C at 1.08 to 1.09 Å", "H9": "1 N at 1.02 Å, facing 1 O at 2.12 Å (N–H···O 164°)", "H14": "1 N at 1.02 Å, facing 1 O at 1.93 Å (N–H···O 150°)", "O1 and O2": "1 C at 1.23 Å", "N1 and N2": "1 H at 1.02 Å and 2 C at 1.34 to 1.42 Å (C–N–C 123 to 126°)", "F1 and F2": "1 C at 1.37 Å"}, "lowest_mixture_of_other_formulas": [{"formula": "C", "share_of_atoms": 0.431}, {"formula": "NH4F", "space_group": "P-43m", "share_of_atoms": 0.333, "formation_energy_eV_per_atom": -0.962, "structure_is_from": "our own calculations"}, {"formula": "H2O", "space_group": "R-3", "share_of_atoms": 0.167, "formation_energy_eV_per_atom": -1.067, "structure_is_from": "the Materials Project"}, {"formula": "CH4", "space_group": "I-43m", "share_of_atoms": 0.069, "formation_energy_eV_per_atom": -0.258, "structure_is_from": "the Materials Project"}], "energy_above_that_mixture_meV_per_atom": 238}, "structure": {"cell": {"a": 4.991, "b": 11.275, "c": 12.035, "alpha": 87.4, "beta": 89.43, "gamma": 78.43}, "sites": [["C", "2i", 0.0193, 0.4743, 0.3501], ["C", "2i", 0.0157, 0.3235, 0.0778], ["C", "2i", 0.0652, 0.1523, 0.961], ["C", "2i", 0.0967, 0.5763, 0.7478], ["C", "2i", 0.1217, 0.78, 0.1134], ["C", "2i", 0.1328, 0.2031, 0.0575], ["C", "2i", 0.1753, 0.6098, 0.9961], ["C", "2i", 0.2445, 0.6613, 0.0916], ["C", "2i", 0.2391, 0.1276, 0.6255], ["C", "2i", 0.2468, 0.141, 0.2626], ["C", "2i", 0.251, 0.1141, 0.5113], ["C", "2i", 0.3308, 0.129, 0.139], ["C", "2i", 0.3885, 0.2027, 0.6749], ["C", "2i", 0.4149, 0.1762, 0.4461], ["C", "2i", 0.4328, 0.7493, 0.5048], ["C", "2i", 0.4465, 0.7363, 0.3906], ["H", "2i", 0.0207, 0.5775, 0.5749], ["H", "2i", 0.0901, 0.4324, 0.6411], ["H", "2i", 0.1142, 0.0775, 0.6756], ["H", "2i", 0.1555, 0.0591, 0.9452], ["H", "2i", 0.1381, 0.0549, 0.4726], ["H", "2i", 0.1732, 0.8209, 0.1877], ["H", "2i", 0.2386, 0.4706, 0.3431], ["H", "2i", 0.2645, 0.5169, 0.9784], ["H", "2i", 0.2891, 0.3797, 0.1872], ["H", "2i", 0.3057, 0.7025, 0.557], ["H", "2i", 0.328, 0.678, 0.353], ["H", "2i", 0.392, 0.608, 0.1493], ["H", "2i", 0.3757, 0.2132, 0.764], ["H", "2i", 0.3765, 0.8272, 0.704], ["O", "2i", 0.018, 0.1265, 0.2901], ["O", "2i", 0.3422, 0.5776, 0.7553], ["N", "2i", 0.0891, 0.3775, 0.174], ["N", "2i", 0.441, 0.1634, 0.3303], ["F", "2i", 0.3614, 0.0083, 0.1194], ["F", "2i", 0.4145, 0.8439, 0.8767]], "relaxed_in": "r²SCAN+rVV10", "before_relaxation": {"source": "a measured one from the Crystallography Open Database", "space_group": "P-1", "cell": {"a": 5.008, "b": 11.586, "c": 12.222, "alpha": 87.3, "beta": 89.33, "gamma": 78.59}, "sites": [["C", "2i", 0.0038, 0.4759, 0.3454], ["C", "2i", 0.0132, 0.3227, 0.08], ["C", "2i", 0.0636, 0.1548, 0.9684], ["C", "2i", 0.1074, 0.5754, 0.7496], ["C", "2i", 0.118, 0.7811, 0.1063], ["C", "2i", 0.1281, 0.2051, 0.0629], ["C", "2i", 0.1706, 0.6134, 0.9949], ["C", "2i", 0.2377, 0.6651, 0.0881], ["C", "2i", 0.2388, 0.1266, 0.6236], ["C", "2i", 0.2417, 0.1452, 0.2654], ["C", "2i", 0.2505, 0.1146, 0.5119], ["C", "2i", 0.3223, 0.1348, 0.1443], ["C", "2i", 0.3841, 0.1996, 0.6724], ["C", "2i", 0.409, 0.1764, 0.4476], ["C", "2i", 0.4431, 0.7515, 0.5036], ["C", "2i", 0.4564, 0.7399, 0.3916], ["H", "2i", 0.0268, 0.5689, 0.5871], ["H", "2i", 0.0885, 0.4417, 0.6491], ["H", "2i", 0.1296, 0.0841, 0.6674], ["H", "2i", 0.1453, 0.0755, 0.955], ["H", "2i", 0.15, 0.064, 0.479], ["H", "2i", 0.1612, 0.8166, 0.1706], ["H", "2i", 0.1996, 0.4719, 0.335], ["H", "2i", 0.2509, 0.5337, 0.9824], ["H", "2i", 0.255, 0.3812, 0.1853], ["H", "2i", 0.3319, 0.7098, 0.5472], ["H", "2i", 0.3549, 0.6899, 0.3584], ["H", "2i", 0.3649, 0.6214, 0.1391], ["H", "2i", 0.3742, 0.208, 0.7494], ["H", "2i", 0.407, 0.8278, 0.6934], ["O", "2i", 0.0118, 0.1331, 0.2932], ["O", "2i", 0.3506, 0.5768, 0.7592], ["N", "2i", 0.0817, 0.3774, 0.1751], ["N", "2i", 0.4352, 0.1651, 0.3328], ["F", "2i", 0.3562, 0.0167, 0.1255], ["F", "2i", 0.4237, 0.8397, 0.8713]]}}, "measured": ["Measured at 120 K: a = 5.008 Å, b = 11.586 Å, c = 12.222 Å, α = 87.30°, β = 89.33° and γ = 78.59° (Boechat et al., Acta Crystallographica C, 2005; COD 2014828). The relaxed volume is 4.5% smaller. In the measured cell, the relaxed fractional coordinates put every atom but H within 0.13 Å of its measured place, and every H within 0.23 Å. A measured place of H is often rough, above all where it was found with X-rays, which hardly see H and put it too near the atom that it is bonded to."], "notes_on_the_results": {"notes": ["DFT reaches this structure both by itself and after a learned potential has taken the relaxation's first steps. No distortion of lower symmetry was looked for, except any that an order of spins or orbitals brings, so the crystal may be unstable against one.", "The strongest bonds, judged by their lengths, form separate C₁₆H₁₄O₂N₂F₂ groups, and the shortest contact between those is H–O at 1.93 Å. Between atoms other than H it is O–N at 2.87 Å.", "The NH₄F in the mixture lies 11 meV per atom below a measured form, which is in space group P6_3mc (COD 2107259).", "No moments survive from a start with parallel spins.", "The band gap is indirect, from the zone-boundary point k = (0, 0.5, 0.5) to a point near k = (0.13, 0.46, −0.17). At their nearest, the two edges' k-points lie 0.25 Å⁻¹ apart. The least direct gap lies at the zone-boundary point k = (0, 0.5, 0). Here k is in the reciprocal axes of the conventional cell."]}, "run_times": {"relaxation_and_ground_state": ["The learned potential PET-MAD, first guess at the structure, which DFT may not use (72 atoms): 51 s on 4 vCPUs (AMD EPYC).", "r²SCAN+rVV10 single point, 2 runs (72 atoms, 16 k-points, spin-polarised): 12 to 32 s each on 16 vCPUs.", "r²SCAN+rVV10 relaxation, 3 runs (72 atoms): from 32 s (12 k-points, 19 steps) to 92 s (72 k-points, 2 steps) on 16 vCPUs, summing to 2.8 min.", "r²SCAN+rVV10 single point with band energies, 2 runs (72 atoms, 16 k-points): 31 s (bands at 81 k-points) and 88 s (bands at 61 k-points) on 16 vCPUs.", "Together these used 92 vCPU-minutes."]}}